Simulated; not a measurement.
{"film": "amorphous Sc₂O₃", "guest": "Ta", "method": "Plane-wave PAW DFT in our DFT code, at Γ, in fixed periodic cells with one added atom of the guest. Many starts were proposed by a learned potential, and r²SCAN found every structure here, with a cutoff of 330 eV, coarse grids and a held total spin. Energies are single points at those structures, with a free spin and the program's search for lower electronic states, in r²SCAN, r²SCAN+rVV10 and PBEsol at 570 eV, and in HSE06 and DD-PBE0 at 510 eV. (The cutoffs are smooth, and the program's warnings quote their upper ends, 10% higher.) Another method may prefer another site, spin or path than r²SCAN's. DD-PBE0 is PBE0 with 1/ε∞ of exact exchange, here 0.23. A full shell with a wide gap was tested for a magnetic state only in r²SCAN. There is no spin–orbit coupling, and no thermal or zero-point term. A cell's highest filled and lowest empty Kohn–Sham levels are given where they lie at the guest, shifted for its images, which can put them outside the gap.", "cells": "The film is modelled by 6 periodic cells, with no surface, which were chosen from 11 for a low energy and a wide gap. First the learned potential PET-MAD-S 1.6 quenched them from the melt at a median rate of about 300 K/ps, with springs to keep hot anions from pairing. r²SCAN, in an earlier build of our DFT code, then aged each by keeping whichever of over 100 local disturbances lowered it, and r²SCAN+rVV10 relaxed it to zero stress. This record uses 1 of them. Cell 2 is left out, as its film partly crystallised during the searches.", "check_against_measurements": "We found no measured energy of solution or charge level to check these against. Ten ions' bonds in silica, two silicate glasses and As₂Se₃ were a mean of 3.7% from those in X-ray absorption, and mostly too long, which missed our mark of 3%. The measured ions have compensating charges nearby, which these lack, and six are in a glass of another composition.", "known_errors": "Cells scatter by a median 0.14 eV, and in 10 trials another seed's first search moved the stablest energy by a mean of 0.15 eV (each about 6% of a typical one), and at worst by 0.65 eV. In cells four times as large, 9 energies at charge +1 moved by a mean of 0.02 eV (about 1%), 16 at +2 by 0.10 eV (2%), and 10 at higher charges by 0.25 eV (5%), and at worst by 0.53 eV. About a tenth of charged sites have a potential that is centred away from the guest, and can be further off. VASP's r²SCAN, at the same structures, differed from 21 energies of solution by a mean of 0.04 eV (1.5%). A search twice as hard found a site over 0.1 eV lower for 16 of 81 charges, and ended that much higher for 3. Real films have rarer and deeper sites, and other defects, than a few small cells do, and their density may differ.", "film_alone": {"atoms_in_a_cell": {"O": 63, "Sc": 42}, "density_g_per_cm3": 3.89, "r²SCAN_permittivity_at_Γ_as_a_median_of_three_cells": {"static": 20.17, "optical": 4.29}, "gap_at_Γ_eV": {"r²SCAN": 4.3, "r²SCAN+rVV10": 4.28, "PBEsol": 3.77, "HSE06": 5.52, "DD-PBE0": 6.09}}, "definitions": "An energy of solution is that of moving one atom from its own crystal (bcc Ta, relaxed in each semilocal method on a dense mesh), or from the vacuum, to the lowest site found in a cell. Any electrons go to or from the middle of that method's gap. A real contact sets another Fermi level, and each eV higher adds the charge × 1 eV, so a negative energy needn't mean that the metal dissolves. A charge is the whole cell's, and needn't be the guest's oxidation state. Its images are corrected by Kumagai and Oba's scheme. Charges from 0 to +5 were tried. A learned potential relaxed over 100 starts in a cell, in its voids and its bonds, and at each charge r²SCAN relaxed the lowest few and some others. In cell 1 r²SCAN also started from low sites found there for Mo. The guest replaces no atom, so a slow reaction with the film could end lower. A charge has values only if r²SCAN leaves no loose electron, hole or spin in the film in at least half of the cells, though the film's own bonds may take up or give a pair of electrons. A level under 0 or over the gap lies in a band. Two of the film's atoms count as bonded up to 0.33 Å over their covalent radii's sum, unless both are Si, Ge, B or P and they share two or more N, O or C neighbours. A bond is listed as broken or made only if their distance also changes by over 0.5 Å, and a metal's contacts with metals, Si or Ge aren't listed.", "references'_moments_μB": {"the_free_atom": 3.0}, "methods_agree_on": {"the_sign_from_its_crystal": true, "the_sign_from_the_free_atom": true}, "doubts": ["Some of these results are doubtful; see the notes after them."], "notes_on_the_results": {"doubts": ["At charge +3 in cell 1, the film is close to its structure at another charge, which ends 0.49 eV lower in r²SCAN once the guest is taken out, and that gain isn't counted here either.", "At charge +5 in cell 1, the film ends 0.49 eV lower in r²SCAN once the guest is taken out again, and that gain isn't counted."]}, "run_times": ["the guest's starting places, by geometry alone: 6 s on 4 vCPUs (AMD EPYC 9755).", "relaxations with a learned potential, and not DFT, 12 runs (106 atoms): 3 to 16 s each on one shared H100.", "relaxations at each charge, in r²SCAN at the searches' cutoff, in our DFT code (106 atoms): 233 s on one H100.", "relaxations at each charge, in r²SCAN at the searches' cutoff, in our DFT code, 9 runs (106 atoms): 36 to 3,356 s each on 4 vCPUs (AMD EPYC 9755).", "single points in r²SCAN, then r²SCAN+rVV10, then PBEsol, with the search for lower states, in our DFT code, 7 runs (105 to 106 atoms): 90 to 885 s each on 8 vCPUs (AMD EPYC, AMD EPYC 9755).", "single points in HSE06, then DD-PBE0, with the search for lower states, in our DFT code (105 atoms): 23 s on one H200.", "relaxations of the film with the guest taken out, in r²SCAN at the searches' cutoff, in our DFT code, 5 runs (105 atoms): 149 to 1,137 s each on 4 vCPUs (AMD EPYC 9755).", "single points in r²SCAN, with the search for lower states, in our DFT code, 2 runs (105 atoms): 180 to 404 s each on 8 vCPUs (AMD EPYC 9755).", "single points in HSE06, then DD-PBE0, with the search for lower states, in our DFT code, 6 runs (106 atoms): 16 to 114 s each on one H100.", "the free atom in r²SCAN, in our DFT code (1 atoms): 185 s on 8 vCPUs (Intel Xeon).", "the free atom in r²SCAN+rVV10, in our DFT code (1 atoms): 312 s on 8 vCPUs (Intel Xeon).", "the free atom in PBEsol, in our DFT code (1 atoms): 91 s on 8 vCPUs (AMD EPYC).", "the free atom in HSE06, in our DFT code (1 atoms): 146 s on 8 vCPUs (AMD EPYC).", "the free atom in DD-PBE0, in our DFT code (1 atoms): 282 s on 8 vCPUs (Intel Xeon).", "the guest's own crystal, relaxed in r²SCAN, in our DFT code (1 atoms): 25 s on 8 vCPUs (Intel Xeon).", "the guest's own crystal, relaxed in r²SCAN+rVV10, in our DFT code (1 atoms): 25 s on 8 vCPUs (Intel Xeon).", "the guest's own crystal, relaxed in PBEsol, in our DFT code (1 atoms): 19 s on 8 vCPUs (AMD EPYC)."]}